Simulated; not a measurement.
{"formula": "Zr3Pd4As4", "space_group": "Pm", "property": "Seebeck coefficient against doping and temperature", "of": {"carriers": "holes"}, "method": {"name": "Boltzmann equation at a constant relaxation time, on r²SCAN's bands with spin–orbit coupling", "program": "The DFT code and BoltzTraP2 26.3.1", "known_error": "In our tests on six undoped semimetals at 300 K, it had the wrong sign in four, and missed the measured coefficients by 9 to 177 μV/K. In later tests with the DFT code on ScAs and WSi₂, whose bands overlap by over 1 eV, it had the right signs, and missed their small coefficients by up to 7 μV/K. Our only test on a doped crystal whose bands overlap by over 0.1 eV in r²SCAN was Cu₃SbSe₄, which is really a semiconductor, and there it missed measured coefficients by up to 340 μV/K."}, "notes": ["BoltzTraP2 interpolated the bands from 738 k-points that symmetry leaves distinct, and misses further points near the edges by about 1 meV.", "Each mass is that of one parabolic band with as many holes and the same conductivity or Seebeck coefficient. Those are of the holes alone, and count the undoped crystal's own among them.", "The values without an axis are for grains of all orientations side by side. In so low a symmetry the axes are the conductivity's principal ones, which are found anew at each doping and temperature.", "While one sign of carrier conducts, the coefficient depends on how the relaxation time changes with energy, and not on its length. The second set of values has scattering in proportion to the density of states, which in doped crystals missed measurements by more, nearly always falling short, and sometimes had the wrong sign. Among undoped semimetals it had the measured sign in CoSi, NbP, NbAs, TaAs and ScAs, but on r²SCAN's bands not in Fe₂VAl.", "Doping only moves the Fermi level in the static crystal's bands, which is crude at 10²¹ per cm³. Phonon drag and polarons are left out, and whether the crystal can be so doped or so heated isn't calculated."], "caution": "Some of these results are doubtful; see the notes after them.", "structure": {"cell": {"a": 6.638, "b": 3.928, "c": 7.696, "beta": 90.27}, "sites": [["Zr", "1a", 0, 0, 0], ["Zr", "1a", 0.4949, 0, 0.1341], ["Zr", "1b", 0.5707, 0.5, 0.5114], ["Pd", "1a", 0.4042, 0, 0.7596], ["Pd", "1a", 0.8901, 0, 0.3832], ["Pd", "1b", 0.184, 0.5, 0.2629], ["Pd", "1b", 0.6744, 0.5, 0.8807], ["As", "1a", 0.2868, 0, 0.4479], ["As", "1a", 0.8089, 0, 0.6967], ["As", "1b", 0.2737, 0.5, 0.9394], ["As", "1b", 0.784, 0.5, 0.1957]], "relaxed_in": "r²SCAN", "starting_structure": "a calculated one from the Open Quantum Materials Database"}, "values": {"net_doping_per_cm3": [1e+18, 1e+19, 1e+20, 1e+21], "seebeck_coefficient_microvolt_per_K": {"300 K": [-3, -3, 1, 27], "600 K": [2, 2, 7, 35], "900 K": [6, 6, 10, 37]}, "seebeck_coefficient_with_scattering_by_density_of_states_microvolt_per_K": {"300 K": [2, 2, 1, 5], "600 K": [8, 8, 8, 11], "900 K": [16, 16, 15, 12]}, "seebeck_coefficient_by_axis_microvolt_per_K": {"best conducting": {"300 K": [-7, -6, 0, 40], "600 K": [-7, -6, 1, 54], "900 K": [-7, -6, -1, 60]}, "second": {"300 K": [3, 4, 5, 17], "600 K": [16, 16, 21, 24], "900 K": [29, 30, 34, 26]}, "third": {"300 K": [-7, -7, -7, 14], "600 K": [-7, -8, -8, 9], "900 K": [-14, -14, -14, 0]}}, "conductivity_over_relaxation_time_1e18_per_ohm_m_s": {"300 K": [22, 22, 22, 31], "600 K": [24, 24, 24, 30], "900 K": [26, 26, 26, 31]}, "conductivity_over_relaxation_time_by_axis_1e18_per_ohm_m_s": {"best conducting": {"300 K": [27, 27, 26, 39], "600 K": [29, 29, 29, 40], "900 K": [31, 31, 31, 42]}, "second": {"300 K": [25, 25, 25, 38], "600 K": [27, 27, 27, 36], "900 K": [30, 30, 31, 35]}, "third": {"300 K": [14, 14, 13, 15], "600 K": [15, 15, 15, 15], "900 K": [17, 17, 17, 16]}}, "undoped_seebeck_coefficient_microvolt_per_K": {"300 K": -3, "600 K": 2, "900 K": 6}, "undoped_seebeck_coefficient_with_scattering_by_density_of_states_microvolt_per_K": {"300 K": 2, "600 K": 8, "900 K": 16}, "undoped_seebeck_coefficient_by_axis_microvolt_per_K": {"best conducting": {"300 K": -7, "600 K": -7, "900 K": -7}, "second": {"300 K": 3, "600 K": 16, "900 K": 29}, "third": {"300 K": -7, "600 K": -7, "900 K": -14}}, "undoped_conductivity_over_relaxation_time_1e18_per_ohm_m_s": {"300 K": 22, "600 K": 24, "900 K": 26}, "undoped_conductivity_over_relaxation_time_by_axis_1e18_per_ohm_m_s": {"best conducting": {"300 K": 27, "600 K": 29, "900 K": 31}, "second": {"300 K": 25, "600 K": 27, "900 K": 30}, "third": {"300 K": 14, "600 K": 15, "900 K": 17}}, "undoped_carriers_of_each_sign_per_cm3": {"300 K": 2.9e+20, "600 K": 3.5e+20, "900 K": 4.7e+20}, "fermi_level_below_the_valence_band_top_eV": {"300 K": [0.24, 0.24, 0.26, 0.4], "600 K": [0.24, 0.24, 0.26, 0.39], "900 K": [0.25, 0.25, 0.26, 0.38]}, "conductivity_mass_in_electron_masses": {"300 K": [0.66, 0.66, 0.68, 0.94], "600 K": [0.74, 0.74, 0.76, 1.0], "900 K": [0.88, 0.88, 0.9, 1.2]}, "seebeck_mass_in_electron_masses": {"300 K": [0.67, 0.67, 0.71, 1.0], "600 K": [0.78, 0.78, 0.8, 0.9], "900 K": [0.83, 0.83, 0.84, 0.88]}, "highest_power_factor_over_relaxation_time_1e10_W_per_m_K2_s": {"300 K": 2.2, "600 K": 3.7, "900 K": 4.2}, "doping_at_that_power_factor_per_cm3": {"300 K": 9e+20, "600 K": 1e+21, "900 K": 1e+21}, "seebeck_coefficient_at_that_power_factor_microvolt_per_K": {"300 K": 27, "600 K": 35, "900 K": 37}, "overlap_of_these_bands_eV": 0.38}, "ground_state": {"method": "r²SCAN", "program": "dft", "energy_above_hull_meV_per_atom": 0, "magnetic_order": "none"}, "notes_on_the_results": {"notes": ["The undoped crystal's own electrons and holes change the coefficient by 10 μV/K or more up to 10²⁰ per cm³ at 300 K, up to 10²¹ at 600 K and up to 10²¹ at 900 K, and the second set's often at heavier doping and lower temperature too. Those values, of which some even have their sign reversed, hang on the overlap, and on giving electrons and holes the same relaxation time. r²SCAN can close a real gap. HSE06 gives these bands no gap.", "The bands have an overlap of 0.38 eV, against an overlap of 0.37 eV without spin–orbit coupling. A narrow gap or an overlap can change much with the method, and these results with it.", "Within 0.3 eV of their top, the valence bands have maxima at the zone-boundary point k = (0.5, 0, 0) (one valley). Here k is in the reciprocal axes of the conventional cell. Valleys with a barrier of under 15 meV between them count as one.", "If the real crystal has a gap, even HSE06 may leave it too narrow or closed, since the structure was relaxed without one, which can move the bonds that set it.", "The undoped values hang on the overlap, and the coefficient above all on the assumption that electrons and holes have the same relaxation time. At 300 K the two sets disagree even in its sign, so the bands alone don't settle it.", "The highest power factor is sought among the dopings of 10¹⁷ to 10²¹ per cm³ that give the coefficient the carriers' own sign, and leave the Fermi level within 0.5 eV of the overlap. At 600 and 900 K it is still rising at one of those limits. At 300, 600 and 900 K its coefficient is under 100 μV/K in size, so the carriers' own conduction of heat would leave a poor thermoelectric."]}, "run_times": {"this_property": ["r²SCAN+SOC single point with band energies, 6 runs (11 atoms, 270 k-points): from 62 s (bands at 59 k-points) to 1.9 min (bands at 189 k-points) on 16 vCPUs (AMD EPYC), summing to 9.4 min.", "BoltzTraP2, band interpolation and Boltzmann transport (11 atoms, 22 bands, 738 irreducible k-points): 38 s on 4 vCPUs (AMD EPYC).", "BoltzTraP2, band interpolation and search for valleys (11 atoms, 22 bands, 738 irreducible k-points): 25 s on 4 vCPUs (AMD EPYC).", "Together these used 2.6 vCPU-hours."]}}